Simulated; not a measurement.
{"formula": "Bi2NpO6", "space_group": "Pnnm", "property": "orbital make-up of the electronic states", "method": {"name": "r²SCAN+U (U = 1 eV on Np), with Löwdin's projections of the states", "program": "dft", "known_error": "We haven't tested it with a U on an f shell, and without a U another choice of orbitals often changes a share by 10 to 60% of itself, and typically moves a centre by 0.1 eV, or by 0.3 for an early metal's d and 0.7 for a metal's p."}, "notes": ["The DFT code projects the states on free atoms' orbitals, made orthogonal by Löwdin's method, and our own script averages over energy, so counts and shares are approximate.", "A shell's centre is the mean energy of the middle 80% of its filled states, over all its element's atoms, and its marks are the means around their 10% and 90% points. Its count includes its share of the bonds, so a formally empty shell has one too.", "What a shell has below the lowest energy that is counted, as in the 2s bands of N, O and F, is left out, so its count can be short.", "Energies are from the valence-band top, and states are counted down to −12 eV, or −17 for Bi 6s. A shell may have gaps between its marks, so its centre is a mean and needn't be a level. Weight in a distant band can pull a mark far out, and the centre too.", "The U lowers the filled states of the shell that it acts on and raises the empty ones, so these figures depend on its size.", "In reality the 5f states of Np are much changed by spin–orbit coupling and by correlation, which are left out, so their figures are only a rough guide.", "The shares of the highest filled and the lowest empty state are means over any states that are degenerate with them. Those within 0.3 eV can differ, since a flatter band nearby can outweigh that state.", "The rest of the states lies in shells that aren't named, such as most elements' outer s, or in no orbital, as between the atoms. Most metals' empty p shells aren't projected on, so their neighbours' counts and shares take in part of that weight.", "The d shell of Np is wide enough to take in part of the neighbours' states, so its weight in the filled states can be too high.", "These states are calculated without spin–orbit coupling, which would split Bi 6p.", "The remaining notes are on the crystal's structure and ground state.", "The ground state's moments on neptunium are the spins alone, without the orbital moments that spin–orbit coupling brings. The real moments on neptunium, and their order, may be quite different, or they may vanish.", "With spin–orbit coupling a gap in r²SCAN+U is usually too narrow, so it needn't be nearer the real one than the gap without.", "r²SCAN+U can choose the wrong magnetic order, or give one to a crystal that really has none."], "caution": "The crystal's structure or ground state is in some doubt; see the notes after the results.", "structure": {"cell": {"a": 4.95, "b": 6.065, "c": 10.183}, "sites": [["Bi", "4e", 0, 0, 0.203], ["Np", "2c", 0, 0.5, 0], ["O", "4g", 0.2126, 0.2505, 0], ["O", "8h", 0.231, 0.659, 0.1611]], "relaxed_in": "r²SCAN+U (U = 1 eV on Np)", "starting_structure": "a calculated one from the Open Quantum Materials Database"}, "values": {"filled_shells": {"Bi 6s": {"electrons_per_atom": 1.8, "centre_eV": -7.99, "lower_mark_eV": -10.3, "upper_mark_eV": -0.8}, "Bi 6p": {"electrons_per_atom": 1.3, "centre_eV": -3.51, "lower_mark_eV": -4.8, "upper_mark_eV": -1.1}, "Np 6d": {"electrons_per_atom": 1.7, "centre_eV": -3.66, "lower_mark_eV": -6.1, "upper_mark_eV": -2.0}, "Np 5f": {"electrons_per_atom": 3.6, "centre_eV": -1.66, "lower_mark_eV": -3.6, "upper_mark_eV": -0.5}, "O 2p": {"electrons_per_atom": 4.7, "centre_eV": -2.57, "lower_mark_eV": -4.6, "upper_mark_eV": -1.0}}, "shares_within_0.3_eV_of_the_valence_band_top_percent": {"O 2p": 56, "Bi 6s": 19, "Np 5f": 12, "Bi 6p": 9, "Np 6d": 2, "the rest": 3}, "shares_within_0.3_eV_of_the_conduction_band_bottom_percent": {"Np 5f": 87, "O 2p": 7, "Bi 6p": 4, "the rest": 2}, "shares_of_the_highest_filled_state_percent": {"O 2p": 50, "Bi 6s": 20, "Np 5f": 20, "Bi 6p": 8, "the rest": 2}, "shares_of_the_lowest_empty_state_percent": {"Np 5f": 85, "Bi 6p": 7, "O 2p": 5, "the rest": 3}, "other_spins_edge_below_the_valence_band_top_eV": 0.0, "other_spins_edge_above_the_conduction_band_bottom_eV": 0.24, "top_and_bottom_have_opposite_spins": false}, "ground_state": {"method": "r²SCAN+U", "program": "dft", "energy_above_hull_meV_per_atom": 65, "magnetic_order": "ferromagnetic", "kind_of_order_is_decided_in_this_method": false}, "notes_on_the_results": {"notes": ["The remaining notes are on the crystal's structure and ground state.", "The crystal lies 65 meV per atom above another structure of this formula, one built by analogy with a form of Bi₂MoO₆, in space group Pca2_1.", "The magnetic order is undecided, since the lowest states are too close to rank with confidence.", "The gap depends on the order: in r²SCAN+U and on the same k-points, another state, with opposed spins and no net moment, has a gap that is 0.10 eV wider.", "The electrons with a U may settle in several states, and this is the lowest that a search found in this cell."]}, "run_times": {"this_property": ["r²SCAN+U single point with density of states (18 atoms, 60 k-points, 594-point k-mesh for the density of states, spin-polarised): 43 s on 16 vCPUs (AMD EPYC)."]}}